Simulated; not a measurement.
{"formula": "LuMnO3", "space_group": "P6_3cm", "property": "the elastic constants, and the bulk, shear and Young's moduli", "method": {"name": "small strains, starting from the crystal as relaxed in PBE+D3", "program": "our DFT code", "run_in": "PBE+D3", "as_run": ["Our DFT code strained the relaxed crystal, in PBE+D3."], "in_general": "The cell is strained slightly along each independent direction, its atoms are relaxed, and the elastic constants are read from the stresses, in the ground state's own method and magnetic order. The moduli are Hill's means for a dense polycrystal at 0 K. They say how a perfect crystal gives at first, and nothing of when it yields or breaks. Our DFT code, VASP or ABINIT gives the forces and stresses, and our own scripts fit the constants to them. Outside our DFT code they also relax the atoms, and they correct VASP's stress for its cutoff."}, "notes": ["Our DFT code strained the relaxed crystal, in PBE+D3."], "values": {"bulk_modulus_in_GPa": 165, "shear_modulus_in_GPa": 74, "Young's_modulus_in_GPa": 193}, "structure": {"cell": {"a": 6.004, "c": 11.44}, "sites": [["Lu", "2a", 0, 0, 0], ["Lu", "4b", "1/3", "2/3", 0.0487], ["Mn", "6c", 0.3338, 0, 0.278], ["O", "2a", 0, 0, 0.3024], ["O", "4b", "1/3", "2/3", 0.2573], ["O", "6c", 0.3029, 0, 0.1141], ["O", "6c", 0.3632, 0, 0.4414]], "relaxed_in": "PBE+D3", "starting_structure": "a measured one from the Crystallography Open Database"}, "notes_on_the_results": {"notes": ["Elastic constants in GPa (atoms relaxed under strains of about 1%, x along a and y in the plane of a and b, averaged over magnetic domains): C₁₁ = 223, C₁₂ = 114, C₁₃ = 125, C₃₃ = 341, C₄₄ = 94.7.", "A polycrystal, by Hill's mean: bulk modulus 165 GPa, shear modulus 74.2 GPa, Young's modulus 193 GPa, Poisson's ratio 0.30."], "on_the_method": {"caveats": ["Its ground state is ferrimagnetic by opposed spins, unequal in size or number, on sites that are all alike in the starting structure."]}}, "run_times": {"this_calculation": ["Our DFT code, PBE+D3 relaxation in a fixed cell for the elastic constants, 7 runs (30 atoms, 144 k-points, spin-polarised): from 61 s (1 step) to 7.6 min (5 steps) on 16 vCPUs, summing to 26 min."]}}